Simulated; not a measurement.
{"formula": "C12H15ClN2OS", "space_group": "P-1", "property": "effective masses", "method": {"name": "r²SCAN+rVV10 without spin–orbit coupling or phonons, as the bare bands' conductivity masses, averaged over each edge's carriers at 300 K", "program": "The DFT code and BoltzTraP2 26.3.1"}, "notes": ["A carrier's mass is the harmonic mean over directions.", "The distance to the next band is the least at one k-point, among the states within 0.1 eV of the edge.", "A density-of-states mass gives the effective density of states at 300 K, and can lie under the conductivity mass where a band isn't parabolic.", "Values are capped at 50 mₑ. A heavier mass is only rough, and the interpolation's noise can make it far too light.", "Coordinates of k are in the reciprocal axes of the conventional cell.", "The remaining notes are on the crystal's structure and ground state.", "In a crystal of molecules, the gap in r²SCAN+rVV10 was typically 35 to 45% narrower than by G₀W₀ in our tests."], "structure": {"cell": {"a": 6.119, "b": 10.748, "c": 11.094, "alpha": 111.79, "beta": 98.16, "gamma": 101.17}, "sites": [["C", "2i", 0.0157, 0.0079, 0.3159], ["C", "2i", 0.0322, 0.4265, 0.3479], ["C", "2i", 0.1102, 0.8333, 0.1079], ["C", "2i", 0.0796, 0.3215, 0.3829], ["C", "2i", 0.0972, 0.7901, 0.6301], ["C", "2i", 0.1786, 0.8179, 0.2396], ["C", "2i", 0.1156, 0.2742, 0.9762], ["C", "2i", 0.1942, 0.5797, 0.6984], ["C", "2i", 0.295, 0.8249, 0.0294], ["C", "2i", 0.3239, 0.7931, 0.6759], ["C", "2i", 0.3727, 0.688, 0.7099], ["C", "2i", 0.4911, 0.8341, 0.3982], ["H", "2i", 0.0548, 0.8879, 0.4204], ["H", "2i", 0.1258, 0.7079, 0.2223], ["H", "2i", 0.1694, 0.5134, 0.3588], ["H", "2i", 0.09, 0.3788, 1.0101], ["H", "2i", 0.2381, 0.8391, 0.9389], ["H", "2i", 0.1753, 0.2559, 0.0639], ["H", "2i", 0.255, 0.3255, 0.4216], ["H", "2i", 0.3256, 0.7219, -0.0002], ["H", "2i", 0.2478, 0.2696, 0.9194], ["H", "2i", 0.3228, 0.1319, 0.5741], ["H", "2i", 0.456, 0.9027, 0.0876], ["H", "2i", 0.424, 0.8865, 0.4841], ["H", "2i", 0.4355, 0.7214, 0.3686], ["H", "2i", 0.461, 0.8809, 0.6885], ["H", "2i", 0.4519, 0.3076, 0.2516], ["O", "2i", 0.4183, 0.8677, 0.2894], ["N", "2i", 0.0501, 0.898, 0.5972], ["N", "2i", 0.0553, 0.8935, 0.3296], ["S", "2i", 0.0628, 1.0088, 0.1625], ["Cl", "2i", 0.2577, 0.4496, 0.7436]], "relaxed_in": "r²SCAN+rVV10", "starting_structure": "a measured one from the Crystallography Open Database"}, "values": {"electron_mass_mₑ": 15, "electron_masses_by_direction_mₑ": {"at 5° from a": 6.5, "at 17° from b": 25, "at 7° from the normal to the ab plane": "over 50"}, "electron_density_of_states_mass_mₑ": 11, "effective_density_of_conduction_states_at_300_K_per_cm3": 9.5e+20, "conduction_bottom_at": "zone-boundary point k = (0, 0.5, 0)", "distance_to_the_next_conduction_band_eV": 0.0, "hole_mass_mₑ": 24, "hole_masses_by_direction_mₑ": {"along b": 9.0, "at 12° from a": "over 50", "at 2° from the normal to the ab plane": "over 50"}, "hole_density_of_states_mass_mₑ": 15, "effective_density_of_valence_states_at_300_K_per_cm3": 1.4e+21, "valence_top_at": "zone-boundary point k = (0.5, −0.5, 0)", "distance_to_the_next_valence_band_eV": 0.01}, "ground_state": {"method": "r²SCAN+rVV10", "program": "dft", "energy_above_hull_meV_per_atom": 219, "magnetic_order": "none"}, "notes_on_the_results": {"notes": ["Electrons, whose edge lies at the zone-boundary point k = (0, 0.5, 0): 6.49 mₑ at 5° from a, 25.0 at 17° from b and 86 at 7° from the normal to the ab plane, with a harmonic mean of 14.6. Their density-of-states mass, with all bands and valleys, is 11.3 mₑ. At the edge's own wavevector, the next band lies 0.01 eV higher. Among the states within 0.1 eV of the edge, that vertical distance falls to zero.", "The valence band comes within 0.02 eV of its top at the zone-boundary point k = (0, 0.5, 0) too.", "Holes, whose edge lies at the zone-boundary point k = (0.5, −0.5, 0): 9.02 mₑ along b, 94 at 12° from a and 240 at 2° from the normal to the ab plane, with a harmonic mean of 23.9. Their band comes within 0.02 eV of that edge at the zone-boundary point k = (0, 0.5, 0), where the gap counts as direct. Their density-of-states mass, with all bands and valleys, is 14.9 mₑ. At the edge's own wavevector, the next band lies 0.16 eV lower. Among the states within 0.1 eV of the edge, that vertical distance falls to about 0.01 eV."], "on_the_method": {"known_error": "We have no test on crystals of molecules or on bands as narrow as its electrons' and holes', whose masses depend strongly on the functional, and whose real carriers often hop as small polarons."}}, "run_times": {"this_property": ["r²SCAN+rVV10 single point with band energies, 5 runs (64 atoms, 16 k-points): from 24 s (bands at 40 k-points) to 89 s (bands at 320 k-points) on 16 vCPUs (Intel Xeon), summing to 4.5 min.", "BoltzTraP2, band interpolation and Boltzmann transport (64 atoms, 8 bands, 353 irreducible k-points): 7 s on 4 vCPUs (AMD EPYC).", "Together these used 72 vCPU-minutes."]}}